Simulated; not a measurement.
{"formula": "TlNpSn2I8", "space_group": "P2/m", "property": "Mössbauer parameters", "of": {"nucleus": "237Np"}, "method": {"name": "r²SCAN", "program": "dft", "known_error": "In our tests its isomer shifts missed 6 measured ones by 6 mm/s on average, of a range of 92."}, "notes": ["The parameters are for atoms at rest. They are calculated with harder PAW data than usual. Velocities are for the γ ray of 59.54 keV. They are calculated without the U, on the structure and in the magnetic order that r²SCAN+U gave. The coupling is eQVzz, for the ground level's tabulated quadrupole moment Q of +3886 mb (Stone, IAEA, INDC(NDS)-0833, 2021).", "The isomer shift is against NpAl₂, from the density at the nucleus by a straight line that is fitted to the measured shifts of 6 sites. So few sites, of which only one is in a metal, make the known error itself unsure. The one of Np(VI) was missed by 16 mm/s when it was left out of the fit. We haven't compared this nucleus's calculated couplings with measured ones.", "Spin–orbit coupling is left out, which can move the gradients at and beside Tl, Np, Sn and I. In our tests it moved some heavy elements' by next to nothing, and Bi's in Bi₂Se₃ by over half.", "The gradients are those of the magnetic state, whose order, uneven filling of the orbitals or slight distortion can give a site a gradient or an asymmetry that the structure's symmetry forbids.", "The remaining notes are on the crystal's structure and ground state.", "The ground state's moments on neptunium are the spins alone, without the orbital moments that spin–orbit coupling brings. The real moments on neptunium, and their order, may be quite different, or they may vanish.", "With spin–orbit coupling a gap in r²SCAN+U is usually too narrow, so it needn't be nearer the real one than the gap without.", "r²SCAN+U can choose the wrong magnetic order, or give one to a crystal that really has none."], "caution": "The crystal's structure or ground state is in some doubt; see the notes after the results.", "values": {"sites": {"Np": {"isomer_shift_mm_per_s": 28, "quadrupole_coupling_mm_per_s": null}}}, "structure": {"cell": {"a": 7.391, "b": 9.483, "c": 7.775, "beta": 90.91}, "sites": [["Tl", "1a", 0, 0, 0], ["Np", "1b", 0, 0.5, 0], ["Sn", "2l", 0.5, 0.2454, 0.5], ["I", "2m", 0.2673, 0, 0.6366], ["I", "2n", 0.2409, 0.5, 0.6675], ["I", "4o", 0.2577, 0.2699, 0.1565]], "relaxed_in": "r²SCAN+U (U = 1 eV on Np)", "starting_structure": "a calculated one from the Alexandria database"}, "ground_state": {"method": "r²SCAN+U", "program": "dft", "energy_above_hull_meV_per_atom": 43, "magnetic_order": "ferromagnetic", "kind_of_order_is_decided_in_this_method": false}, "notes_on_the_results": {"notes": ["At Np the calculation gives a quadrupole coupling eQVzz of −16.60 mm/s, from Vzz = −8.49 at 46° to its shortest bond (to I) and η = 0.02, with Vzz in 10²¹ V/m².", "No quadrupole coupling is given as a value, since the f shell may be partly filled, and this calculation can't be relied on for which of its orbitals are filled.", "No hyperfine field is given, since at Np it usually comes mostly from the 5f electrons' orbital moment, which needs spin–orbit coupling.", "The remaining notes are on the crystal's structure and ground state.", "The magnetic order is undecided, since the lowest states are too close to rank with confidence. The spins lie 7.4 Å or more apart and hardly couple, so they would be paramagnetic at all but the lowest temperatures.", "The gap depends on the order: in r²SCAN+U and on the same k-points, another state, with opposed spins and no net moment, has a gap that is 0.17 eV wider.", "The electrons with a U may settle in several states, and this is the lowest that a search found in this cell."]}, "run_times": {"this_property": ["r²SCAN single point (12 atoms, 3×3×3 k-mesh, spin-polarised): 4.6 min on 4 vCPUs (Intel Xeon).", "r²SCAN single point (12 atoms, 72 k-points, spin-polarised): 99 s on 16 vCPUs (Intel Xeon).", "r²SCAN single point with electric field gradients (12 atoms, 72 k-points, spin-polarised, 800 eV cutoff): 99 s on 16 vCPUs (Intel Xeon).", "Together these used 71 vCPU-minutes."]}}